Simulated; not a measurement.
{"subject": "A step of wet etching: the Mo–O bond of MoO₂(OH)–OMoO₂OH, attacked in water by HF, with 4 further water molecules", "context": "The cluster is a free molecule that stands for one site of MoO₃, as on the metal in an oxidising bath, with no lattice to hold it. A metal starts with at most four neighbours here, fewer than it has in many solids, and so may react far more easily than its film. Its levels include its uptake of water, which is taken to be fast, so they aren't like for like with a nonmetal's. It can take up only the case's own few waters, which it shares with any second metal, so it may still have too few. The etchant is met in dilute HF. Clusters and etchants are crossed systematically, so this needn't be a workable etch, and one step's rate isn't a film's etch rate.", "cluster_smiles": "[O]=[Mo](=[O])([OH])[O:2][Mo:1](=[O])(=[O])[OH]", "etchant_smiles": "[FH:3]", "numbered_atoms": "1 is the centre, 2 leaves it, and 3 or an atom like it attacks. Protons on N, O, S and halogens are free to move, so the names are of the starting forms.", "total_charge": 0, "method": {"search": "A learned potential (OrbMol-v2), with a correction for the solvent that we fitted to DFT, searched at random for the complexes, intermediates and saddles, with protons passing directly or by way of the other molecules. It kept only paths on which the named etchant breaks the named bond, though a water may bind the centre too, and which leave the cluster's other bonds whole. So an attack by another of the molecules, on another bond or on a capping group may be faster. It also left out structures with a further bridge to a metal, which can be much lower. Most of that search ran on a quicker network that we taught to copy the potential, which then refined the lowest. A second search tried more of the waters on each metal, and other ways of sharing them and their protons, at the minima and saddles of the likelier paths, and a third did so again at those that then seemed to decide the barrier. DFT converged those that seemed clearly lower, and ωB97M-V chose among them. B3LYP-D4 binds each of a metal's ligands about 10 kJ/mol more weakly than ωB97M-V. That, and its liking for H₃O⁺, were then allowed for in choosing those forms, the paths and the side wells. All structures are closed shells, so no path by way of radicals, or of the solid's own electrons and holes, was searched.", "structures_and_vibrations": "B3LYP-D4 in PySCF, in a C-PCM continuum of water with SMD's radii (but at least 2 Å for metals), then converged the lowest candidates, followed each saddle downhill to both its ends by relaxations in short steps, and gave the vibrations, by differences of its forces. Its basis is def2-SVP on H to F, and def2-TZVP on heavier atoms without the main groups' f functions, with diffuse functions on N, chalcogens and halogens. Every structure, vibration and energy here is from DFT or beyond. ", "energies": "Final energies are single points by PySCF, in the def2-TZVPD basis with density fitting, in SMD's continuum of water at 25 °C, with SMD18's radii for Br and I and at least 2 Å for each metal. Elements past Kr have def2's scalar-relativistic core potentials, and there is no other relativity, no spin–orbit coupling and no counterpoise correction. The second continuum is C-PCM, with 1.2 times the van der Waals radii (1.32 Å for H, and at least 2.4 Å for metals) and no surface tensions. The values in a vacuum are on the same structures. There most ions with two or more negative charges don't bind their last electrons, which only the basis holds in. CCSD(T) is a composite estimate of its basis limit in a vacuum, with ωB97M-V's solvation energy added: Hartree–Fock in quadruple zeta, MP2's correlation extrapolated from triple and quadruple zeta (both by PySCF), and Psi4's DLPNO-CCSD(T) less its local MP2 in triple zeta, with its normal cut-offs, but for a tight one on pairs and looser ones on triples. The bases are jun-cc-pV(n+d)Z for H, B to F and Al to Cl, cc-pwCVnZ for the d block, and aug-cc-pwCVnZ less its highest diffuse shell for the heavier p block, with core potentials from Cu on. The d block's outer cores and the heavier p block's d shells are correlated, and other cores are frozen. On 14 small reactions of ours, the local approximation was 0.014 eV (0.6% of their mean size) from canonical CCSD(T) on average, and at most 0.04 eV (3%), and bound every complex a little too weakly.", "charges_and_bond_orders": "Charges, Wiberg's bond orders (both in intrinsic atomic orbitals) and frontier levels are ωB97M-V's in SMD. Atoms are numbered by their lines in that point's own structure, and angles are in degrees.", "free_energies": "A free energy adds to each method's energy the zero-point and thermal terms of a rigid rotor and harmonic oscillator, with Grimme's free-rotor entropy for soft modes, at 1 mol/L. Each state is the lowest arrangement that was found for it, with no symmetry number or entropy of conformers, so values are for one bond. Changes of conformer and of hydrogen bonds, the moves of protons away from an intermediate's centre or within the reactants' and products' complexes, and a metal's uptake of water are all taken to be fast.", "barriers_and_rates": "The barrier is the largest rise in free energy along the path, from the separate reactants, their complex, or any intermediate that is reached before that rise's top. B3LYP-D4, with estimated thermal terms, judges which minima off the path are so reached. But where such a minimum seemed deep enough to raise the barrier, and its way in lay within about 30 kJ/mol of that top, ωB97M-V at 25 °C settles it for all methods. Every method's barrier is along the path that is lowest by ωB97M-V, which needn't be its own lowest. Rates are Eyring's, with no tunnelling or recrossing. The continuum is that of pure water at 25 °C at every temperature, which is a rough stand-in for a hot or concentrated bath, and its own entropy is counted in the energy. Bringing molecules together costs a gas's entropy here, so a barrier from the separate reactants probably grows too fast with temperature, by roughly 15 kJ/mol in 100 K, and these rates give no reliable activation energy."}, "known_errors": "These calculations missed their check against measurements, in every method. On 31 measured rates of molecules in water, ωB97M-V's barriers are 13 kJ/mol (17%) off on average, which is over a hundredfold in rate. It orders 49 of 53 clearly different pairs of molecules' rates rightly, but its differences are about as far off as the measured ones are large. Against 19 etch rates of Si, Ge and their compounds, each taken as one site's barrier, it's 27 kJ/mol (30%) off, and orders only 16 of 21 clear pairs rightly, so it doesn't predict selectivities. Its 22 activation energies are 30 kJ/mol (51%) too low on average. No molecule tested an oxidation, fluoride's attack on Si, or any bond of Si or Ge but Si–O, and nothing tested HfO₂, ZrO₂, a low-k film or any III–V compound but AlN. For metals, ωB97M-V's barriers are 15 kJ/mol (29%) too low on average for eight exchanges on dissolved Al and Ga. Against nine etch rates of metals' oxides they are 44 (54%) too low, and order only 8 of 14 clear pairs rightly. In our own tests, three new searches in place of the one, with an earlier and less thorough way of following them up, moved 102 barriers by 4 kJ/mol (6%) on average, 13 of them by over 10, and by at most 26. Converging and vibrating the structures again in a triple-zeta basis on every atom moved 21 smaller cases' barriers by 1.2 kJ/mol (1.4%) on average, and by at most 4. The forces leave out the grid's response. Adding it, on a finer grid, moved 34 structures' free energies by 0.3 kJ/mol on average (0.4% of a typical barrier), and by at most 3.", "separate_reactants": {"about": "The zero of every level is the cluster alone at 1 mol/L, and the etchant together with its waters at 1 mol/L, each in the continuum. Its metal has taken up no more water there, so the other levels include any that it then binds.", "cluster": {"centre": "Mo6", "centre's_charge": 1.97, "centre's_neighbours": [{"atoms": "Mo6–O5", "group": "O(Mo), which leaves", "length_ang": 1.88, "bond_order": 0.76, "charge": -0.8, "hydrogen_bonds_accepted": 0}, {"atoms": "Mo6–O7", "group": "O", "length_ang": 1.697, "bond_order": 1.72, "charge": -0.62, "hydrogen_bonds_accepted": 0, "angle_from_the_leaving_atom": 110}, {"atoms": "Mo6–O8", "group": "O", "length_ang": 1.695, "bond_order": 1.73, "charge": -0.61, "hydrogen_bonds_accepted": 0, "angle_from_the_leaving_atom": 108}, {"atoms": "Mo6–O9", "group": "OH", "length_ang": 1.867, "bond_order": 0.87, "charge": -0.77, "hydrogen_bonds_accepted": 0, "angle_from_the_leaving_atom": 111}], "highest_filled_eV": -11.493, "lowest_empty_eV": -0.696, "imaginary_modes_counted_as_real_per_cm": ["28i"]}, "etchant_with_its_waters": {"molecules": "HF + 4 H₂O", "highest_filled_eV": -11.544, "imaginary_modes_counted_as_real_per_cm": ["13i"]}}, "mechanism": "binding first: the metal takes a new group, beside its waters or in place of one, and the bond breaks afterwards", "lowest_path_found": [{"point": "the reactants' complex", "molecules": "Mo₂H₆O₉ + HF + 2 H₂O", "free_energy_at_25_C_kJ_per_mol": {"ωB97M-V": 10.3, "PBE0-D3(BJ)": 22.3, "r²SCAN-D4": 0.2, "LC-ωPBE-D3(BJ)": 14.2, "ωB97M-V in C-PCM": -16.4}, "energy_without_thermal_terms_by_ωB97M-V_kJ_per_mol": -69.6, "centre": "Mo6", "centre's_charge": 1.89, "centre's_neighbours": [{"atoms": "Mo6–O5", "group": "O(Mo), which leaves", "length_ang": 1.955, "bond_order": 0.63, "charge": -0.81, "hydrogen_bonds_accepted": 0}, {"atoms": "Mo6–O7", "group": "OH", "length_ang": 1.915, "bond_order": 0.78, "charge": -0.81, "hydrogen_bonds_accepted": 0, "angle_from_the_leaving_atom": 149}, {"atoms": "Mo6–O8", "group": "O", "length_ang": 1.698, "bond_order": 1.77, "charge": -0.58, "hydrogen_bonds_accepted": 0, "angle_from_the_leaving_atom": 101}, {"atoms": "Mo6–O9", "group": "O", "length_ang": 1.716, "bond_order": 1.64, "charge": -0.62, "hydrogen_bonds_accepted": 1, "angle_from_the_leaving_atom": 97}, {"atoms": "Mo6–O11", "group": "OH₂", "length_ang": 2.403, "bond_order": 0.16, "charge": -0.74, "hydrogen_bonds_accepted": 0, "angle_from_the_leaving_atom": 74}, {"atoms": "Mo6–O14", "group": "OH₂", "length_ang": 2.314, "bond_order": 0.21, "charge": -0.75, "hydrogen_bonds_accepted": 0, "angle_from_the_leaving_atom": 77}]}, {"point": "saddle 1", "what": "Between the two ends of its descents, Mo6–F10 forms and H19 moves from F10 to O11.", "unstable_mode_per_cm": "57i", "that_mode_mostly_changes": ["Mo6–F10", "O11–H19", "F10–H19"], "free_energy_at_25_C_kJ_per_mol": {"ωB97M-V": 16.9, "PBE0-D3(BJ)": 28.5, "r²SCAN-D4": 5.3, "LC-ωPBE-D3(BJ)": 20.6, "ωB97M-V in C-PCM": -1.2}, "energy_without_thermal_terms_by_ωB97M-V_kJ_per_mol": -59.7, "centre": "Mo6", "centre's_charge": 1.92, "centre's_neighbours": [{"atoms": "Mo6–O5", "group": "O(Mo), which leaves", "length_ang": 1.837, "bond_order": 0.91, "charge": -0.81, "hydrogen_bonds_accepted": 0}, {"atoms": "Mo6–O7", "group": "O", "length_ang": 1.703, "bond_order": 1.71, "charge": -0.64, "hydrogen_bonds_accepted": 0, "angle_from_the_leaving_atom": 105}, {"atoms": "Mo6–O8", "group": "OH", "length_ang": 1.898, "bond_order": 0.79, "charge": -0.81, "hydrogen_bonds_accepted": 0, "angle_from_the_leaving_atom": 116}, {"atoms": "Mo6–O9", "group": "O", "length_ang": 1.71, "bond_order": 1.64, "charge": -0.68, "hydrogen_bonds_accepted": 0, "angle_from_the_leaving_atom": 113}, {"atoms": "Mo6–F10", "group": "F", "length_ang": 2.608, "bond_order": 0.08, "charge": -0.59, "hydrogen_bonds_accepted": 2, "angle_from_the_leaving_atom": 75}], "other_changing_bonds": [{"atoms": "F10–H19", "length_ang": 1.152, "bond_order": 0.4}, {"atoms": "O11–H19", "length_ang": 1.195, "bond_order": 0.43}]}, {"point": "intermediate 1", "what": "an intermediate with the bond whole, and a new group other than water on the metal", "molecules": "Mo₂H₅O₈F + 3 H₂O", "free_energy_at_25_C_kJ_per_mol": {"ωB97M-V": -29.7, "PBE0-D3(BJ)": -19.2, "r²SCAN-D4": -35.5, "LC-ωPBE-D3(BJ)": -27.0, "ωB97M-V in C-PCM": -44.7}, "energy_without_thermal_terms_by_ωB97M-V_kJ_per_mol": -112.8, "centre": "Mo6", "centre's_charge": 1.93, "centre's_neighbours": [{"atoms": "Mo6–O5", "group": "O(Mo), which leaves", "length_ang": 1.943, "bond_order": 0.63, "charge": -0.8, "hydrogen_bonds_accepted": 0}, {"atoms": "Mo6–O7", "group": "OH₂", "length_ang": 2.313, "bond_order": 0.21, "charge": -0.77, "hydrogen_bonds_accepted": 0, "angle_from_the_leaving_atom": 82}, {"atoms": "Mo6–O8", "group": "O", "length_ang": 1.697, "bond_order": 1.77, "charge": -0.58, "hydrogen_bonds_accepted": 0, "angle_from_the_leaving_atom": 100}, {"atoms": "Mo6–O9", "group": "O", "length_ang": 1.7, "bond_order": 1.77, "charge": -0.58, "hydrogen_bonds_accepted": 0, "angle_from_the_leaving_atom": 98}, {"atoms": "Mo6–F10", "group": "F", "length_ang": 1.921, "bond_order": 0.57, "charge": -0.56, "hydrogen_bonds_accepted": 0, "angle_from_the_leaving_atom": 152}, {"atoms": "Mo6–O11", "group": "OH₂", "length_ang": 2.323, "bond_order": 0.2, "charge": -0.76, "hydrogen_bonds_accepted": 0, "angle_from_the_leaving_atom": 78}]}, {"point": "saddle 2", "what": "Between the two ends of its descents, Mo6–O5 breaks and H19 moves from O11 to O1.", "unstable_mode_per_cm": "380i", "that_mode_mostly_changes": ["O1–H19", "O11–H19"], "free_energy_at_25_C_kJ_per_mol": {"ωB97M-V": 25.4, "PBE0-D3(BJ)": 31.1, "r²SCAN-D4": 5.1, "LC-ωPBE-D3(BJ)": 27.4, "ωB97M-V in C-PCM": 9.1}, "energy_without_thermal_terms_by_ωB97M-V_kJ_per_mol": -51.3, "centre": "Mo6", "centre's_charge": 1.93, "centre's_neighbours": [{"atoms": "Mo6–O5", "group": "O(Mo), which leaves", "length_ang": 2.616, "bond_order": 0.11, "charge": -0.66, "hydrogen_bonds_accepted": 0}, {"atoms": "Mo6–O7", "group": "O", "length_ang": 1.714, "bond_order": 1.64, "charge": -0.69, "hydrogen_bonds_accepted": 0, "angle_from_the_leaving_atom": 172}, {"atoms": "Mo6–O8", "group": "O", "length_ang": 1.743, "bond_order": 1.42, "charge": -0.74, "hydrogen_bonds_accepted": 1, "angle_from_the_leaving_atom": 79}, {"atoms": "Mo6–O9", "group": "O", "length_ang": 1.749, "bond_order": 1.38, "charge": -0.75, "hydrogen_bonds_accepted": 2, "angle_from_the_leaving_atom": 79}, {"atoms": "Mo6–F10", "group": "F", "length_ang": 1.905, "bond_order": 0.58, "charge": -0.56, "hydrogen_bonds_accepted": 0, "angle_from_the_leaving_atom": 72}], "other_changing_bonds": [{"atoms": "O1–H19", "length_ang": 1.278, "bond_order": 0.35}, {"atoms": "O11–H19", "length_ang": 1.14, "bond_order": 0.48}]}, {"point": "the products' complex", "molecules": "MoH₆O₆ + MoH₅O₅F", "free_energy_at_25_C_kJ_per_mol": {"ωB97M-V": -3.7, "PBE0-D3(BJ)": 24.5, "r²SCAN-D4": -6.2, "LC-ωPBE-D3(BJ)": 2.6, "ωB97M-V in C-PCM": -31.0}, "energy_without_thermal_terms_by_ωB97M-V_kJ_per_mol": -87.6, "centre": "Mo6", "centre's_charge": 1.93, "centre's_neighbours": [{"atoms": "Mo6–O5", "group": "O(Mo), which leaves", "length_ang": 4.387, "bond_order": 0, "charge": -0.63, "hydrogen_bonds_accepted": 1}, {"atoms": "Mo6–O7", "group": "O", "length_ang": 1.698, "bond_order": 1.78, "charge": -0.59, "hydrogen_bonds_accepted": 0}, {"atoms": "Mo6–O8", "group": "O", "length_ang": 1.702, "bond_order": 1.74, "charge": -0.6, "hydrogen_bonds_accepted": 0}, {"atoms": "Mo6–O9", "group": "OH", "length_ang": 1.943, "bond_order": 0.69, "charge": -0.8, "hydrogen_bonds_accepted": 1}, {"atoms": "Mo6–F10", "group": "F", "length_ang": 1.928, "bond_order": 0.56, "charge": -0.57, "hydrogen_bonds_accepted": 0}, {"atoms": "Mo6–O11", "group": "OH₂", "length_ang": 2.281, "bond_order": 0.23, "charge": -0.75, "hydrogen_bonds_accepted": 0}, {"atoms": "Mo6–O13", "group": "OH₂", "length_ang": 2.347, "bond_order": 0.19, "charge": -0.75, "hydrogen_bonds_accepted": 0}]}], "barrier": {"at_25_C_kJ_per_mol": {"ωB97M-V": 55.1, "PBE0-D3(BJ)": 50.3, "r²SCAN-D4": 40.6, "LC-ωPBE-D3(BJ)": 54.4, "ωB97M-V in C-PCM": 53.7}, "range_over_the_methods_kJ_per_mol": 14.5, "that_range_as_percent_of_ωB97M-V's_barrier": 26, "by_ωB97M-V_it_runs": "from intermediate 1 to saddle 2", "its_parts_by_ωB97M-V_kJ_per_mol": {"energy_in_a_vacuum": 93.6, "the_continuum": -32.2, "zero_point_energy": -8.0, "thermal_enthalpy": -2.4, "minus_T_times_entropy": 4.1}, "the_same_rise_by_the_structures'_B3LYP-D4_kJ_per_mol": 53.9}, "rates": [{"celsius": 25, "barrier_by_ωB97M-V_kJ_per_mol": 55.1, "log10_of_the_rate_per_second_with_1_mol_per_L_of_etchant": {"ωB97M-V": 3.1, "PBE0-D3(BJ)": 4.0, "r²SCAN-D4": 5.7, "LC-ωPBE-D3(BJ)": 3.3, "ωB97M-V in C-PCM": 3.4}}, {"celsius": 80, "barrier_by_ωB97M-V_kJ_per_mol": 56.0, "log10_of_the_rate_per_second_with_1_mol_per_L_of_etchant": {"ωB97M-V": 4.6, "PBE0-D3(BJ)": 5.3, "r²SCAN-D4": 6.7, "LC-ωPBE-D3(BJ)": 4.7, "ωB97M-V in C-PCM": 4.8}}], "net_reaction": {"about": "That bond's reaction with the neutral reagent, between separate molecules in the continuum with no explicit water, each at 1 mol/L but for water, which is pure. Against eight measured equilibria, ωB97M-V's net reactions are 28 kJ/mol (109%) too favourable for the four in which HF replaces a borate's OH, and 6 (47%) off on average for the rest. Against the NBS tables (Wagman et al., J. Phys. Chem. Ref. Data 11, Suppl. 2, 1982), ωB97M-V in SMD hydrates a lone HF 14 kJ/mol (43%) too weakly, and a water 4 kJ/mol (16%) too strongly, which by itself makes the side with HF too high.", "smiles": "F + [O]=[Mo](=[O])([OH])[O][Mo](=[O])(=[O])[OH] >> [O]=[Mo](=[O])([OH])[F] + [O]=[Mo](=[O])([OH])[OH]", "free_energy_at_25_C_kJ_per_mol": {"ωB97M-V": -15.1, "PBE0-D3(BJ)": -8.4, "r²SCAN-D4": -15.9, "LC-ωPBE-D3(BJ)": -12.6, "CCSD(T)": 0.5, "ωB97M-V in C-PCM": -13.3}, "energy_without_thermal_terms_by_ωB97M-V_kJ_per_mol": -7.0}, "other_saddles_or_held_points": {"about": "These are the structures' own B3LYP-D4 energies, with no thermal terms, above the reactants' complex. None is on the paths above.", "list": [{"between": ["intermediate 1", "a side reaction's product"], "is_a_saddle": true, "energy_kJ_per_mol": -12.8, "changing_bonds_ang": ["Mo–O 2.67", "O–H 1.17", "O–H 1.25"]}, {"between": ["intermediate 1", "an intermediate with the bond whole, and a new group other than water on the metal"], "is_a_saddle": true, "energy_kJ_per_mol": -12.1, "changing_bonds_ang": ["O–H 1.14", "O–H 1.30"]}, {"between": ["the products' complex", "an intermediate with the bond whole, and a new group other than water on the metal"], "is_a_saddle": true, "energy_kJ_per_mol": 2.0, "changing_bonds_ang": ["O–H 1.21", "O–Mo 2.57", "O–H 1.20"]}]}, "starts_in_the_search": 9748, "series": ["MO₂(OH)–OMO₂OH, in which what changes is the element M", "MoO₂(OH)–OMoO₂OH with each etchant"], "structures_ang": {"the separate cluster": ["O 0.013 0.832 -2.370", "Mo 0.244 -0.690 -1.662", "O 1.974 -1.318 -1.981", "O -0.847 -1.778 -2.377", "O -0.124 -0.597 0.179", "Mo -0.273 0.577 1.640", "O 0.750 1.913 1.423", "O 0.221 -0.248 3.037", "O -2.016 1.222 1.820", "H 2.702 -0.685 -2.125", "H -2.645 0.774 2.417"], "the reactants' complex": ["O 0.262 -0.526 2.577", "Mo 1.345 0.162 1.445", "O 2.893 -0.070 2.113", "O 0.982 2.021 1.512", "O 1.215 -0.926 -0.055", "Mo -0.134 -1.291 -1.422", "O -1.417 -0.623 -2.678", "O 0.739 -2.321 -2.453", "O -1.116 -2.334 -0.477", "F -3.298 0.103 1.228", "O -1.003 0.539 -0.130", "O 2.809 1.349 -0.463", "O -2.107 -1.813 2.015", "O 0.972 0.557 -2.268", "H 1.651 0.957 -1.666", "H -1.886 0.452 0.299", "H 3.009 2.280 -0.274", "H -2.131 -0.062 -2.330", "H -0.992 1.403 -0.569", "H -1.284 -1.414 2.383", "H 3.667 0.925 -0.625", "H -1.805 -2.184 1.152", "H -2.828 -0.748 1.617", "H 0.054 2.284 1.645", "H 0.404 1.280 -2.577"], "saddle 1": ["O -2.869 -1.368 -0.858", "Mo -1.321 -0.739 -1.173", "O -1.812 0.773 -2.218", "O -0.663 -1.784 -2.355", "O -0.343 -1.492 0.356", "Mo -0.411 -2.220 2.040", "O -0.659 -3.885 1.786", "O 1.196 -2.144 3.046", "O -1.766 -1.683 2.934", "F 0.163 0.295 2.425", "O 2.050 0.678 1.087", "O -1.465 0.920 0.427", "O 0.908 0.366 -1.283", "O 0.193 2.658 -2.512", "H -1.314 1.826 0.117", "H 1.691 -2.975 3.153", "H 2.716 -0.017 1.227", "H 1.689 0.551 0.157", "H 1.120 0.479 1.811", "H 0.822 1.247 -1.732", "H -0.905 0.789 1.229", "H 1.478 -0.167 -1.861", "H 0.536 2.902 -3.387", "H -1.181 1.506 -2.409", "H 0.148 3.486 -2.007"], "intermediate 1": ["O 1.338 -1.718 0.886", "Mo 2.160 -0.575 -0.323", "O 2.781 0.791 0.500", "O 3.450 -1.401 -1.079", "O 0.972 -0.025 -1.615", "Mo -0.381 1.260 -2.155", "O -1.175 0.848 -0.022", "O 0.297 2.682 -1.526", "O -0.015 1.306 -3.815", "F -2.211 1.827 -2.305", "O -1.479 -0.766 -2.447", "O 0.499 -0.715 3.097", "O -1.348 -1.906 -0.012", "O 0.498 1.753 1.918", "H 1.385 1.716 1.508", "H -2.406 -0.685 -2.723", "H -0.586 1.197 0.694", "H -1.329 -0.103 0.175", "H -1.484 -1.329 -1.630", "H 1.004 -1.349 1.789", "H -0.406 -1.015 3.281", "H -0.440 -2.114 0.291", "H -1.936 -2.558 0.399", "H 0.400 2.646 2.285", "H 0.413 0.232 2.830"], "saddle 2": ["O 1.382 -1.982 -0.246", "Mo 0.197 -1.281 0.886", "O -0.826 -0.464 -1.029", "O 0.421 -2.175 2.331", "O 0.786 0.311 1.191", "Mo 1.222 2.606 0.014", "O 1.514 4.206 -0.528", "O 2.549 1.666 -0.613", "O -0.285 2.140 -0.741", "F 1.191 2.899 1.896", "O 2.564 -0.594 -1.833", "O -1.788 -0.597 1.566", "O -1.303 -2.909 0.233", "O -2.448 1.857 0.969", "H -0.398 -0.791 -1.836", "H -0.677 0.520 -1.028", "H -2.085 0.338 1.317", "H 3.482 -0.898 -1.938", "H 2.022 -1.285 -1.107", "H -1.000 -3.813 0.420", "H -2.520 -1.199 1.357", "H 2.596 0.318 -1.377", "H -1.549 -2.899 -0.708", "H -1.756 2.091 0.311", "H -3.291 1.934 0.495"], "the products' complex": ["O -0.905 -2.196 -2.470", "Mo -1.473 -0.812 -1.268", "O -1.289 1.019 -0.606", "O -3.120 -0.843 -1.696", "O -1.399 -1.573 0.268", "Mo 1.489 0.775 2.590", "O 1.715 2.380 3.097", "O 2.949 -0.017 2.960", "O 1.730 1.036 0.680", "F 0.431 0.165 4.082", "O -0.671 1.151 1.963", "O 0.863 -0.625 -1.226", "O 0.819 -1.353 1.861", "O -0.988 0.431 -3.230", "H -0.719 1.643 -1.084", "H 1.442 1.901 0.344", "H 1.238 -0.275 -2.050", "H -0.910 1.095 0.993", "H 0.038 -2.430 -2.433", "H 0.007 -1.418 1.305", "H 1.203 -0.032 -0.500", "H -1.339 0.644 2.449", "H 1.511 -1.820 1.367", "H -1.513 1.240 -3.353", "H -1.108 -0.087 -4.043"]}, "run_times": ["search by a learned potential (OrbMol-v2) plus a model of solvation (25 atoms): 616 s on 32 vCPUs (Intel Xeon).", "convergence of saddles, with the descents to their ends, by B3LYP-D4 in C-PCM water, in PySCF, 8 runs (25 atoms): 500 to 2,088 s each on 16 vCPUs (AMD EPYC).", "relaxation of the lowest candidates by B3LYP-D4 in C-PCM water, in PySCF, 10 runs (25 atoms): 134 to 682 s each on 16 vCPUs (AMD EPYC, Intel Xeon).", "search by a learned potential (OrbMol-v2) plus a model of solvation, 5 runs (11 to 25 atoms): 103 to 980 s each on 16 vCPUs (AMD EPYC, Intel Xeon).", "vibrations by B3LYP-D4 in C-PCM water, in PySCF, 7 runs (25 atoms): 643 to 918 s each on 32 vCPUs (AMD EPYC, Intel Xeon).", "def2-TZVPD single points in PySCF, in four functionals in SMD water, and in ωB97M-V also in C-PCM and a vacuum, 15 runs (25 atoms): 864 to 1,377 s each on 8 vCPUs (AMD EPYC, Intel Xeon).", "relaxation of the lowest candidates by B3LYP-D4 in C-PCM water, in PySCF (11 atoms): 548 s on 8 vCPUs (Intel Xeon).", "vibrations by B3LYP-D4 in C-PCM water, in PySCF (11 atoms): 165 s on 16 vCPUs (AMD EPYC).", "relaxation of the lowest candidates by B3LYP-D4 in C-PCM water, in PySCF, 5 runs (2 to 14 atoms): 12 to 144 s each on 4 vCPUs (AMD EPYC).", "vibrations by B3LYP-D4 in C-PCM water, in PySCF, 5 runs (2 to 14 atoms): 7 to 233 s each on 4 vCPUs (AMD EPYC, Intel Xeon).", "def2-TZVPD single points in PySCF, in four functionals in SMD water, and in ωB97M-V also in C-PCM and a vacuum, 6 runs (2 to 14 atoms): 11 to 608 s each on 4 vCPUs (AMD EPYC, Intel Xeon).", "search by a learned potential (OrbMol-v2) plus a model of solvation, 3 runs (2 to 7 atoms): 11 to 157 s each on 4 vCPUs (AMD EPYC)."]}